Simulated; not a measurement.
{"formula": "Y4Se3S", "space_group": "Cmmm", "property": "band gap", "method": {"name": "HSE06, without phonons or spin–orbit coupling", "program": "dft", "known_error": "In our tests HSE06 closed several narrow gaps, of up to 0.3 eV, and an optical one of 0.75 eV. A zero can also be false where the real crystal has a lower symmetry."}, "notes": ["The calculation keeps the crystal's symmetry, so it could miss a gap that needs orbitals or charges to order, or atoms to pair."], "structure": {"cell": {"a": 8.084, "b": 11.429, "c": 4.032}, "sites": [["Y", "4g", 0.2279, 0, 0], ["Y", "4j", 0, 0.2371, 0.5], ["Se", "2c", 0.5, 0, 0.5], ["Se", "4e", 0.25, 0.25, 0], ["S", "2d", 0, 0, 0.5]], "relaxed_in": "r²SCAN", "starting_structure": "a calculated one from the Alexandria database"}, "values": {"band_gap_eV": 0.0}, "ground_state": {"method": "r²SCAN", "program": "dft", "energy_above_hull_meV_per_atom": 5, "band_gap_eV": 0.0, "magnetic_order": "none"}, "run_times": {"this_property": ["HSE06 single point with band energies (8 atoms, 105 k-points, bands at 11 k-points): 2.8 min on 16 vCPUs (AMD EPYC)."]}}